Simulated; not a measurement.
{"formula": "Co2Ni3", "space_group": "R-3m", "property": "orbital make-up of the electronic states", "method": {"name": "r²SCAN, with Löwdin's projections of the states", "program": "our DFT code", "known_error": "In our tests on 61 crystals, our DFT code and VASP agreed within 0.05 eV on a centre and 1 point on a share nine times in ten, but another choice of orbitals often changes a share by 10 to 60% of itself, and typically moves a centre by 0.1 eV, or by 0.3 for an early metal's d and 0.7 for a metal's p."}, "notes": ["Our DFT code projects the states on free atoms' orbitals, made orthogonal by Löwdin's method, and our own script averages over energy, so counts and shares are approximate.", "A shell's centre is the mean energy of the middle 80% of its filled states, over all its element's atoms, and its marks are the means around their 10% and 90% points. Its count includes its share of the bonds, so a formally empty shell has one too.", "Energies are from the Fermi level, and states are counted down to −12 eV. A shell may have gaps between its marks, so its centre is a mean and needn't be a level. Weight in a distant band can pull a mark far out, and the centre too.", "Densities of states are of both spins, and are converged to about 5%, except beside narrow peaks and in dips. Those at the Fermi level are averaged over about 0.1 eV, so beside a steep edge they take in its tail.", "The rest of the states lies in shells that aren't named, such as most elements' outer s, or in no orbital, as between the atoms. Most metals' empty p shells aren't projected on, so their neighbours' counts and shares take in part of that weight.", "The remaining notes are on the crystal's structure and ground state.", "r²SCAN puts the magnetic metals Cr, Fe and Co too low in energy beside many of their compounds, so one that has been made can seem unstable, most of all where that element is among its competing phases.", "r²SCAN can give a metal moments that are too large, or that the real one lacks, and can choose the wrong order."], "caution": "The crystal's structure or ground state is in some doubt; see the notes after the results.", "values": {"filled_shells": {"Co 3d": {"electrons_per_atom": 7.7, "centre_eV": -2.93, "lower_mark_eV": -5.1, "upper_mark_eV": -0.9}, "Ni 3d": {"electrons_per_atom": 8.8, "centre_eV": -2.39, "lower_mark_eV": -4.4, "upper_mark_eV": -0.9}}, "states_at_the_fermi_level_per_eV_per_atom": 0.97, "mean_states_per_eV_per_atom_in_ranges_from_the_fermi_level": {"−1.5 to 0 eV": 1.48, "−0.3 to 0 eV": 0.99, "0 to 0.3 eV": 1.03, "0 to 1.5 eV": 0.9}, "shares_at_the_fermi_level_percent": {"Ni 3d": 51, "Co 3d": 40, "the rest": 10}, "states_at_the_fermi_level_per_eV_per_atom_of_its_element": {"Co 3d": 0.96, "Ni 3d": 0.82}}, "structure": {"cell": {"a": 2.454, "c": 30.449}, "sites": [["Co", "6c", 0, 0, 0.4002], ["Ni", "3a", 0, 0, 0], ["Ni", "6c", 0, 0, 0.2001]], "relaxed_in": "r²SCAN", "starting_structure": "a calculated one from the Alexandria database"}, "ground_state": {"method": "r²SCAN", "program": "our DFT code", "energy_above_hull_meV_per_atom": 26, "magnetic_order": "ferromagnetic"}, "notes_on_the_results": {"notes": ["Within 1.5 eV of the Fermi level the density of states, per eV and atom and averaged over about 0.1 eV, is highest (2.91) at −1.30 eV. Within 1.5 eV of the Fermi level it is lowest (0.37) at the upper end of that range.", "The remaining notes are on the crystal's structure and ground state.", "Another structure of this formula, one from Alexandria in space group I4/mmm, lies 18 meV per atom below the crystal."]}, "run_times": {"this_property": ["Our DFT code, r²SCAN single point with density of states (5 atoms, 17×17×17 k-mesh, 31×31×31 k-mesh for the density of states, spin-polarised): 95 s on 16 vCPUs (AMD EPYC)."]}}